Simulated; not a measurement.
{"formula": "SrCaF4", "space_group": "R-3m", "property": "point defect", "of": {"defect": "Li on Sr's site"}, "method": {"name": "HSE06 supercell at one k-point, with the atoms held where r²SCAN left them after a search in PBEsol, and corrected for its size", "program": "VASP 6.6.1, with our DFT code for the band gap and the permittivities, and pydefect 0.10.1 for the correction", "known_error": "Only two deep acceptors' levels were checked, which were 0.06 and 0.13 eV deeper than measured; it binds localised holes less deeply than our study in r²SCAN, by up to 2 eV in the widest gaps."}, "notes": ["Charges from +3 to −1 were calculated, in a supercell of 66 atoms whose images lie 10.5 Å apart. There, at one mean-value k-point, away from Γ, VASP relaxed 20 defect structures with PBEsol, and then, with r²SCAN, the best at each charge that the defect held. A relaxation stops, often at its first step in the second functional, once it is predicted to gain under 4 meV more in the first or 8 meV in the second, and that gain is counted. One that runs out of steps may have up to 50 meV left. The size correction (after Kumagai and Oba) uses a static permittivity of 6.8 to 7.6 by axis.", "Only the nearest neighbours are listed, so longer bonds may be left out.", "The remaining notes are on the crystal's structure and ground state.", "The gap of a halide in r²SCAN is typically 25 to 35% too narrow, by our tests."], "caution": "Some of these results are doubtful; see the notes after them.", "values": {"host_band_gap_eV": 9.04, "stable_charges": [0, -1], "further_charges_may_be_stable": true, "transition_levels": [{"charges": "0/-1", "above_valence_band_eV": 1.46, "below_conduction_band_eV": 7.58}]}, "structure": {"cell": {"a": 3.979, "c": 19.408}, "sites": [["Sr", "3a", 0, 0, 0], ["Ca", "3b", 0, 0, 0.5], ["F", "6c", 0, 0, 0.1292], ["F", "6c", 0, 0, 0.3794]], "relaxed_in": "r²SCAN", "starting_structure": "a calculated one from the Alexandria database"}, "ground_state": {"method": "r²SCAN", "program": "our DFT code", "energy_above_hull_meV_per_atom": 15, "magnetic_order": "none"}, "notes_on_the_results": {"notes": ["VASP then ran HSE06 on two of the defect's structures and on the perfect cell, with the atoms held. Those are the states that were stable in r²SCAN or might become so, and the hybrid hasn't tested any other charge. The valence-band top is the perfect cell's highest level, moved by r²SCAN's step from its k-point to the true top, and the gap of 9.0 eV is HSE06's by our DFT code.", "As the Fermi level rises through the gap, the defect's charge goes from 0 to −1. (0/−1) lies 1.46 eV above the valence-band top and 7.58 eV below the conduction-band bottom. No positive state was found to be stable in the gap (but no starting structure put a second hole into the first one's distortion).", "Counting from the valence-band top, the study from r²SCAN's energies, in the same gap, has (0/−1) at 3.01 eV. That study's energy at a charge of 0 isn't plain r²SCAN's, whose self-interaction tends to spread a carrier. The trapped hole's energy is taken from its orbital, as calculated in the same structure without that carrier.", "At a charge of −1, it has 5 F at 1.91 to 2.63 Å, where Sr had 8 F at 2.47 to 2.51 Å (of which 3 F are now 2.96 to 3.51 Å away), and lies 0.7 Å off the site. At a charge of 0, with one unpaired electron and 71% of the atoms' spin on one F, it has 5 F at 1.94 to 2.20 Å, where Sr had 8 F at 2.47 to 2.51 Å (of which 3 F are now 2.92 to 3.00 Å away), and lies 0.7 Å off the site, and one F atom has moved 1.2 Å towards the defect's site.", "With self-interaction taken out, the study in r²SCAN traps a hole 3.01 eV from the valence-band top, at a charge of 0. Methods can differ by half an eV or more on such a carrier, even on one structure.", "HSE06 often makes so wide a gap too narrow, by a few tenths of an eV or, in the widest, by over 2 eV, so levels may lie further from one edge or both than is given, and one just inside the true gap may be missed.", "Another form of this crystal is 1 meV per atom lower, so this one may be unstable to a distortion that this supercell can't hold."]}, "run_times": {"this_property": ["Our DFT code, r²SCAN single point (6 atoms, 108 k-points): 5 s on 4 vCPUs (Intel Xeon).", "Our DFT code, HSE06 single point with band energies (6 atoms, 64 k-points, bands at 1 k-point): 9 s on 16 vCPUs (AMD EPYC).", "Our DFT code, r²SCAN single point with band energies (6 atoms, 256 k-points, bands at 4 k-points): 8 s on 4 vCPUs (Intel Xeon).", "Our DFT code, r²SCAN DFPT Γ-point phonons, permittivity and Born charges with their ground state (6 atoms, 108 k-points, further k-points of its own for the field's response): 30 s on 4 vCPUs (Intel Xeon).", "pydefect, finite-size charge corrections, 35 runs: 2 to 4 s each on 4 vCPUs (AMD EPYC), summing to 1.7 min.", "Its runs, timed or not, include those on the perfect crystal, and the semilocal search for the defect's structures."]}}